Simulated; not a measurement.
{"formula": "CsAgCdCl4", "space_group": "P2_1/m", "property": "effective masses", "method": {"name": "r²SCAN+rVV10 without spin–orbit coupling or phonons, as the bare bands' conductivity masses, averaged over each edge's carriers at 300 K", "program": "The DFT code and BoltzTraP2 26.3.1", "known_error": "In our tests against HSE06 with spin–orbit coupling, r²SCAN's mean masses were 8% off for the electrons of 12 semiconductors and 13% off for the holes of nine, which were mostly too light."}, "notes": ["A carrier's mass is the harmonic mean over directions.", "The distance to the next band is the least at one k-point, among the states within 0.1 eV of the edge.", "Values are capped at 50 mₑ. A heavier mass is only rough, and the interpolation's noise can make it far too light.", "Coordinates of k are in the reciprocal axes of the conventional cell.", "The remaining notes are on the crystal's structure and ground state.", "r²SCAN+rVV10 puts Cu's and Ag's filled d levels too high, so such a compound's gap is typically 1 to 2 eV too narrow, and can close."], "values": {"electron_mass_mₑ": 0.47, "electron_masses_by_direction_mₑ": {"along b": 0.45, "at 17° from [101]": 0.47, "at 5° from [10−1]": 0.5}, "electron_density_of_states_mass_mₑ": 0.46, "effective_density_of_conduction_states_at_300_K_per_cm3": 7.8e+18, "conduction_bottom_at": "Γ", "distance_to_the_next_conduction_band_eV": 1.39, "hole_mass_mₑ": 2.6, "hole_masses_by_direction_mₑ": {"along b": 0.87, "along c": "over 50", "normal to the bc plane": "over 50"}, "hole_density_of_states_mass_mₑ": 7.1, "effective_density_of_valence_states_at_300_K_per_cm3": 4.8e+20, "valence_top_at": "zone-boundary point k = (0, 0, 0.5)", "distance_to_the_next_valence_band_eV": 0.24}, "structure": {"cell": {"a": 6.381, "b": 7.131, "c": 9.326, "beta": 106.02}, "sites": [["Cs", "2e", 0.2457, 0.25, 0.0583], ["Ag", "2e", 0.1447, 0.25, 0.5124], ["Cd", "2e", 0.7721, 0.25, 0.6649], ["Cl", "2e", 0.4952, 0.25, 0.4272], ["Cl", "2e", 0.6683, 0.25, 0.8993], ["Cl", "4f", 0.0619, -0.0025, 0.7079]], "relaxed_in": "r²SCAN+rVV10", "starting_structure": "a calculated one from the Alexandria database"}, "ground_state": {"method": "r²SCAN+rVV10", "program": "dft", "energy_above_hull_meV_per_atom": 82, "magnetic_order": "none"}, "notes_on_the_results": {"notes": ["Holes, whose edge lies at the zone-boundary point k = (0, 0, 0.5): 0.87 mₑ along b, 51 along c and 4200 normal to the bc plane, with a harmonic mean of 2.57. Their density-of-states mass, with all bands and valleys, is 7.12 mₑ. At the edge's own wavevector, the next band lies 0.31 eV lower. Among the states within 0.1 eV of the edge, that vertical distance falls to about 0.24 eV."]}, "run_times": {"this_property": ["r²SCAN+rVV10 single point with band energies, 5 runs (14 atoms, 24 k-points): from 8 s (bands at 48 k-points) to 39 s (bands at 320 k-points) on 16 vCPUs (Intel Xeon), summing to 2.2 min.", "BoltzTraP2, band interpolation and Boltzmann transport (14 atoms, 4 bands, 556 irreducible k-points): 6 s on 4 vCPUs (AMD EPYC).", "Together these used 36 vCPU-minutes."]}}